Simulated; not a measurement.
{"formula": "VSiO3", "space_group": "C2/c", "property": "band gap", "method": {"name": "HSE06, without phonons or spin–orbit coupling", "program": "dft", "known_error": "In our tests on seven magnetic oxides of Ti or V, HSE06's gap was 0.9 to 2.2 eV wider than the measured one."}, "notes": ["Excitations within a partly filled d shell can absorb light far below this gap.", "Coordinates of k are in the reciprocal axes of the conventional cell.", "The remaining notes are on the crystal's structure and ground state.", "r²SCAN+U can choose the wrong magnetic order, or give one to a crystal that really has none."], "values": {"band_gap_eV": 3.43, "gap_type": "indirect", "valence_top_at": "zone-boundary point k = (1, 0, 0)", "conduction_bottom_at": "Γ", "least_direct_gap_eV": 3.47, "least_direct_gap_at": "Γ", "sizes_of_the_largest_moments_within_atomic_spheres_μB": {"V": 2.25}}, "structure": {"cell": {"a": 9.578, "b": 8.985, "c": 4.973, "beta": 100.28}, "sites": [["V", "4e", 0, 0.0936, 0.25], ["V", "4e", 0, 0.7263, 0.25], ["Si", "8f", 0.2007, 0.4103, 0.2916], ["O", "8f", 0.1248, 0.2679, 0.1453], ["O", "8f", 0.1272, 0.0928, 0.6483], ["O", "8f", 0.1475, 0.4434, 0.5891]], "relaxed_in": "r²SCAN+U (U = 1 eV on V)", "starting_structure": "a calculated one from the Materials Project"}, "ground_state": {"method": "r²SCAN+U", "program": "dft", "energy_above_hull_meV_per_atom": 19, "band_gap_eV": 2.54, "magnetic_order": "antiferromagnetic"}, "run_times": {"this_property": ["HSE06 single point with band energies (20 atoms, 45 k-points, bands at 2 k-points, spin-polarised): 66 s on 16 vCPUs (AMD EPYC)."]}}